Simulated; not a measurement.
{"formula": "Mn3NiP2", "space_group": "Pmc2_1", "property": "orbital make-up of the electronic states", "method": {"name": "r²SCAN, with Löwdin's projections of the states", "program": "our DFT code", "known_error": "In our tests on 61 crystals, our DFT code and VASP agreed within 0.05 eV on a centre and 1 point on a share nine times in ten, but another choice of orbitals often changes a share by 10 to 60% of itself, and typically moves a centre by 0.1 eV, or by 0.3 for an early metal's d and 0.7 for a metal's p."}, "notes": ["Our DFT code projects the states on free atoms' orbitals, made orthogonal by Löwdin's method, and our own script averages over energy, so counts and shares are approximate.", "A shell's centre is the mean energy of the middle 80% of its filled states, over all its element's atoms, and its marks are the means around their 10% and 90% points. Its count includes its share of the bonds, so a formally empty shell has one too.", "Energies are from the Fermi level, and states are counted down to −12 eV, or −17 for P 3p. A shell may have gaps between its marks, so its centre is a mean and needn't be a level. Weight in a distant band can pull a mark far out, and the centre too.", "Densities of states are of both spins, and are converged to about 5%, except beside narrow peaks and in dips. Those at the Fermi level are averaged over about 0.1 eV, so beside a steep edge they take in its tail.", "The rest of the states lies in shells that aren't named, such as most elements' outer s, or in no orbital, as between the atoms. Most metals' empty p shells aren't projected on, so their neighbours' counts and shares take in part of that weight.", "The remaining notes are on the crystal's structure and ground state.", "r²SCAN can give a metal moments that are too large, or that the real one lacks, and can choose the wrong order.", "r²SCAN's large moments on Mn made several metals' volumes over 5% too large in our tests."], "structure": {"cell": {"a": 3.596, "b": 6.905, "c": 6.117}, "sites": [["Mn", "2a", 0, 0.0789, 0], ["Mn", "2a", 0, 0.3162, 0.3888], ["Mn", "2b", 0.5, 0.4186, 0.0549], ["Ni", "2b", 0.5, 0.1846, 0.6717], ["P", "2a", 0, 0.3715, 0.7666], ["P", "2b", 0.5, 0.1225, 0.2937]], "relaxed_in": "r²SCAN", "starting_structure": "a calculated one from the Materials Project"}, "values": {"filled_shells": {"Mn 3d": {"electrons_per_atom": 5.7, "centre_eV": -3.1, "lower_mark_eV": -5.4, "upper_mark_eV": -1.0}, "Ni 3d": {"electrons_per_atom": 8.9, "centre_eV": -2.58, "lower_mark_eV": -4.7, "upper_mark_eV": -1.1}, "P 3p": {"electrons_per_atom": 4.1, "centre_eV": -5.16, "lower_mark_eV": -7.3, "upper_mark_eV": -1.5}}, "states_at_the_fermi_level_per_eV_per_atom": 0.16, "mean_states_per_eV_per_atom_in_ranges_from_the_fermi_level": {"−1.5 to 0 eV": 0.62, "−0.3 to 0 eV": 0.24, "0 to 0.3 eV": 0.25, "0 to 1.5 eV": 0.63}, "shares_at_the_fermi_level_percent": {"Mn 3d": 54, "Ni 3d": 16, "P 3p": 16, "the rest": 14}, "states_at_the_fermi_level_per_eV_per_atom_of_its_element": {"Mn 3d": 0.17, "Ni 3d": 0.16, "P 3p": 0.073}}, "ground_state": {"method": "r²SCAN", "program": "our DFT code", "energy_above_hull_meV_per_atom": 0, "magnetic_order": "ferrimagnetic"}, "notes_on_the_results": {"notes": ["Within 1.5 eV of the Fermi level the density of states, per eV and atom and averaged over about 0.1 eV, is highest (0.96) at −1.45 eV. Within 1.5 eV of the Fermi level it is lowest (0.15) at +0.05 eV."]}, "run_times": {"this_property": ["Our DFT code, r²SCAN single point with density of states (12 atoms, 300 k-points, 1,980-point k-mesh for the density of states, spin-polarised): 2.5 min on 16 vCPUs (AMD EPYC)."]}}